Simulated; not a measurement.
{"formula": "CoSi(BO3)2", "space_group": "R-3", "property": "lattice thermal conductivity", "of": {"temperature_K": 300}, "method": {"name": "the phonons' Boltzmann equation with three-phonon, four-phonon and isotope scattering but none by spins, and wave-like tunnelling between branches, on forces from r²SCAN+U", "program": "The DFT code, phono3py 4.13 and FourPhonon 1.3, with our own scripts for the force constants", "known_error": "In our test of r²SCAN near 300 K on 44 crystals that are bonded in three dimensions, it lay typically 13% above single crystals' measured values and 50% above polycrystals', and one in ten was off by a factor of 2. None of those was a metal or a magnet, or held hydrogen."}, "notes": ["The conductivity is a mean over directions, for the perfect lattice as it is at 0 K, whether or not that survives to this temperature.", "The force constants were fitted to the forces in 142 randomly displaced supercells, with Born charges found by perturbation theory with PBEsol+U, on the crystal as relaxed in that, with a U of 3.32 eV on Co.", "The forces are those of the ferromagnetic state that was calculated, at 0 K. Heat that the spins carry is left out, and so is their scattering of phonons. That scattering would lower the lattice's part, above all where the spins are disordered. In our test at 300 K, MnF₂, MnO and MnTe, and NiO and Fe₂O₃ with a U, came out at 0.7 to 1.4 times their measured conductivities, but Cr₂O₃ at 3.4 times.", "The strongest bonds set the cubic forces' share, which says little of a loosely held atom.", "The carriers' medians are weighted by the heat that each mode carries, and that of the free path needn't be the product of the other two. These medians follow whichever modes still carry the heat, so more scattering can raise them.", "Branches are counted from the lowest at each wavevector.", "The phonons' mesh has 1,089 wavevectors, and a listed mode's share of the heat is that of all its equivalent wavevectors together. The modes nearest Γ also stand for the longer waves that the mesh misses, so their shares, and those of the lowest frequencies, depend on the mesh.", "Tunnelling between branches is in the conductivity, and is left out of the shares of the heat and of the medians.", "The grains' walls are taken to scatter every phonon. The values by axis within one grain include tunnelling.", "The crystal is taken as perfectly ordered, and any mixing of its elements on one kind of site, as in a solid solution, would usually lower the conductivity, and greatly if their masses differ widely.", "The heat capacity and the diffusivity too are the vibrations' alone.", "Wavevectors q are in the reciprocal axes of the conventional cell.", "The remaining notes are on the crystal's structure and ground state.", "In our tests on oxides, the gap in r²SCAN with a U missed measured ones by 0.5 eV on average, and was about as often too wide as too narrow.", "r²SCAN+U can choose the wrong magnetic order, or give one to a crystal that really has none."], "caution": "The crystal's structure or ground state is in some doubt; see the notes after the results.", "structure": {"cell": {"a": 4.502, "c": 14.082}, "sites": [["Co", "3a", 0, 0, 0], ["Si", "3b", 0, 0, 0.5], ["B", "6c", 0, 0, 0.2392], ["O", "18f", 0.0378, 0.3226, 0.241]], "relaxed_in": "r²SCAN+U (U = 2.3 eV on Co)", "starting_structure": "a guess, made by putting other elements into a structure that a learned potential had relaxed, and scaling its cell"}, "values": {"conductivity_W_per_m_K": 21, "conductivity_by_axis_W_per_m_K": {"a": 23, "b": 23, "c": 16}, "isotopically_pure_conductivity_W_per_m_K": 21, "conductivity_in_100_nm_grains_W_per_m_K": 13, "conductivity_by_axis_within_one_100_nm_grain_W_per_m_K": {"a": 15, "b": 15, "c": 9.2}, "frequency_below_which_heat_is_carried_in_100_nm_grains_cm-1": {"50%": 158, "90%": 392}, "percent_of_heat_by_the_lowest_three_branches_in_100_nm_grains": 62, "lattice_thermal_diffusivity_mm2_per_s": 7.3, "isochoric_heat_capacity_MJ_per_m3_K": 2.85, "heat_carriers": {"median_free_path_nm": 50, "median_speed_km_per_s": 5.1, "median_lifetime_ps": 8.8, "percent_of_heat_capacity_that_carries_half_the_heat": 1.3}, "frequency_below_which_heat_is_carried_cm-1": {"50%": 126, "90%": 324}, "percent_of_heat_by_frequency_cm-1": {"0 to 50": 7, "50 to 100": 35, "100 to 150": 22, "150 to 200": 12, "200 to 250": 5, "250 to 300": 7, "300 to 350": 4, "350 to 400": 2, "400 to 450": 2, "over 450": 4}, "percent_of_heat_by_branch": {"1": 23, "2": 29, "3": 23, "4": 4, "5": 4, "6": 4, "7 to 30": 12}, "modes_that_carry_the_most_heat": [{"branch": 3, "at": "q = (1/11, 0, 0)", "equivalent_wavevectors": 6, "frequency_cm-1": 83, "speed_km_per_s": 10, "lifetime_ps": 23, "percent_of_heat": 5.7}, {"branch": 2, "at": "q = (1/11, 0, 0)", "equivalent_wavevectors": 6, "frequency_cm-1": 49, "speed_km_per_s": 6.3, "lifetime_ps": 49, "percent_of_heat": 4.5}, {"branch": 3, "at": "q = (0, 0, 1/3)", "equivalent_wavevectors": 2, "frequency_cm-1": 62, "speed_km_per_s": 7.7, "lifetime_ps": 69, "percent_of_heat": 3.6}, {"branch": 2, "at": "q = (1/11, 0, 1/3)", "equivalent_wavevectors": 6, "frequency_cm-1": 59, "speed_km_per_s": 5.4, "lifetime_ps": 50, "percent_of_heat": 3.1}, {"branch": 1, "at": "q = (0, 1/11, 1/3)", "equivalent_wavevectors": 6, "frequency_cm-1": 62, "speed_km_per_s": 5.4, "lifetime_ps": 39, "percent_of_heat": 2.4}, {"branch": 3, "at": "q = (0, 1/11, 1/3)", "equivalent_wavevectors": 6, "frequency_cm-1": 92, "speed_km_per_s": 8.8, "lifetime_ps": 13, "percent_of_heat": 2.1}, {"branch": 2, "at": "q = (1/11, 1/11, 1/3)", "equivalent_wavevectors": 6, "frequency_cm-1": 92, "speed_km_per_s": 5.9, "lifetime_ps": 34, "percent_of_heat": 2.0}, {"branch": 3, "at": "q = (1/11, 0, 1/3)", "equivalent_wavevectors": 6, "frequency_cm-1": 99, "speed_km_per_s": 9.4, "lifetime_ps": 11, "percent_of_heat": 2.0}], "heat_capacity_weighted_anharmonic_linewidth_percent_of_frequency": 0.79, "cubic_forces_at_classical_thermal_displacements_percent_of_harmonic": 11, "four_phonon_percent_of_heat_carrying_phonons_scattering": 4, "tunnelling_percent_of_conductivity": 1}, "ground_state": {"method": "r²SCAN+U", "program": "dft", "energy_above_hull_meV_per_atom": 75, "magnetic_order": "ferromagnetic", "kind_of_order_is_decided_in_this_method": false}, "notes_on_the_results": {"notes": ["The conductivity would be 5% higher without four-phonon scattering, and unchanged in the relaxation-time approximation.", "Our own correction for the longest sound waves, which phono3py's mesh samples poorly, gives 12% of the conductivity.", "By the fitted force constants, the lowest optical mode at Γ is 219 cm⁻¹, moving the atoms mostly along c, with 68% of its kinetic energy on Co and 28% on O; and the lowest mode of the waves that double the cell, at q = (0, 0, 3/2), is 126 cm⁻¹, moving the atoms mostly perpendicular to c, with 65% of its kinetic energy on O, 21% on Si and 14% on B. A mode can be low because its atoms are heavy, so these shares needn't show which atom is held most loosely.", "A separate calculation of its harmonic spectrum, by frozen waves, found no imaginary mode at its own wavevectors.", "The remaining notes are on the crystal's structure and ground state.", "The magnetic order is undecided, since the lowest states are too close to rank with confidence.", "The gap depends on the order: in r²SCAN+U and on the same k-points, another state, with opposed spins and no net moment, has a gap that is 0.06 eV wider."]}, "run_times": {"this_property": ["Drawing of randomly displaced supercells: 3 s on 4 vCPUs (Intel Xeon).", "r²SCAN+U single point, 80 runs (spin-polarised): from 11 s (40 atoms, 12 k-points) to 71 s (50 atoms, 9 k-points) on 16 vCPUs, summing to 26 min.", "r²SCAN+U single point, 66 runs (spin-polarised): from 21 s (30 atoms, 12 k-points) to 2.5 min (50 atoms, 6 k-points) on 4 vCPUs, summing to 42 min.", "PBEsol+U single point, 5 runs (10 atoms, spin-polarised): from 4 s (4×4×4 k-mesh, light settings) to 10 s (448 k-points) on 4 vCPUs (AMD EPYC), summing to 30 s.", "PBEsol+U search for the lowest filling of the orbitals, 2 runs (10 atoms, spin-polarised, light settings): 3 s (36 k-points) and 13 s (32 k-points) on 4 vCPUs.", "PBEsol+U relaxation (10 atoms, 100 k-points, spin-polarised, 6 steps): 8 s on 4 vCPUs (AMD EPYC).", "PBEsol+U single point with band energies (10 atoms, 448 k-points, bands at 140 k-points, spin-polarised): 9 s on 16 vCPUs (Intel Xeon).", "PBEsol+U single point with band energies (10 atoms, 448 k-points, bands at 59 k-points, spin-polarised): 13 s on 4 vCPUs (AMD EPYC).", "PBEsol+U DFPT permittivity and Born charges with their ground state (10 atoms, 100 k-points, further k-points of its own for the field's response, spin-polarised): 25 s on 16 vCPUs (Intel Xeon).", "phono3py and FourPhonon, phonon Boltzmann transport with three-phonon scattering and randomly sampled four-phonon processes, after a fit of force constants to given forces (10 atoms, 1,089 three-phonon q-points): 4.4 min on 16 vCPUs (AMD EPYC).", "Together these used 11 vCPU-hours."]}}